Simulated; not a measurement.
{"material": "ErPt₂ on GaAs(110)", "family": "metallic compounds on III–V and II–VI semiconductors", "design": {"semiconductor": "GaAs", "face": "(110)", "contact": "ErPt2"}, "name": "ErPt₂ on GaAs(110)", "semiconductor": "GaAs", "semiconductor_face": "(110)", "contact": "ErPt2", "contact_structure": "relaxed from COD 1524291", "contact_space_group": "Fd-3m", "spin": "none, so any magnetic order is left out", "terminating_element": null, "segregated_element": null, "method": "Periodic cells of alternating semiconductor and contact, each with two interfaces and its own orientation of the contact, which takes the strain. The learned potential PET-MAD chose each cell's endings and arrangement. Our DFT code then relaxed all but the semiconductor's middle in r²SCAN (PAW, 480 eV). A barrier joins r²SCAN's Fermi level to the bulk's HSE06 band edges through the electrostatic potential in that middle, with spin–orbit coupling in the valence edge. It and the interface energy are means of the cell's two interfaces. The interface energy is against the bulk semiconductor and the strained contact, whose strain energy is the learned potential's, at the chemical potentials given, which are in the middle of any range that is left free, and against the pure element for any added atoms. That with no reservoir has each cell at the potentials that favour it least, of those that the two crystals allow. A relaxation has settled once its forces are under 0.12 eV/Å and the next step promises under 0.03 eV, or once they are under 0.35 eV/Å and two steps have gained under 0.03 eV.", "check_against_measurements": {"summary": "This method failed its comparison with measurements on such contacts. Against 47 published barriers of cleanly laid contacts on III–V crystals, nearly all pure metals and two on an antimony-covered face, it was 0.30 eV off (root mean square), and 0.19 eV too low on average. The difference between two contacts on one crystal was 0.22 eV off, which is worse than the 0.17 eV of predicting none, though the difference between two semiconductors under one metal did beat that. These compounds, the ordered alloys and interface energies are unchecked. So these values are this method's, and aren't known to be a real contact's.", "properties": {}}, "known_limit": "Where our DFT code holds a lanthanide's 4f shell in the core, it uses pslibrary's PAW files with an added f projector. That projector was set by agreement with VASP, so a repeat in VASP isn't wholly independent.", "notes": ["arsenic's chemical potential is against its layers as r²SCAN relaxed them, which lie much further apart than in grey arsenic", "the 4f electrons of Er are held in the core, as for a trivalent atom", "every interface is clean and at 0 K; the search lets the outer 3 to 4 Å of each crystal mix, which for a reactive metal can take up most or all of the contact, as that may be only 11 Å thick", "the search is short and can miss the lowest arrangement, and the barriers have no image lowering or band bending", "the k-mesh is shifted to leave out the zone's centre, so states at a band's very edge aren't sampled; a negative barrier means that the Fermi level lies in the band, and its size is rough", "VASP supplied the band edges' small steps from the k-mesh to the true extrema, and the spin–orbit shift", "the learned potential was given Y in place of Er"], "caution": "Some of these results are doubtful; see the notes after them.", "electron_barrier_eV": 0.6, "hole_barrier_eV": 0.62, "hse06_band_gap_eV": 1.23, "interface_energy_J_per_m2": 0.44, "interface_energy_with_no_reservoir_J_per_m2": 1.32, "values_are": "means over the cells", "cells_without_a_result": 0, "barrier_standard_error_eV": 0.08, "barrier_standard_error_is": "from the 0.14 eV by which such a contact's cells usually scatter", "chemical_potentials_against_the_elements_eV": {"Ga": -0.45, "As": -0.45, "Er": -1.82, "Pt": -0.91}, "cells": [{"contact_face": "(100)", "contact_strains_percent": [5.5, -0.5], "area_angstrom2": 91.0, "formula": "As51Er26Ga47Pt42", "electron_barrier_eV": 0.55, "hole_barrier_eV": 0.67, "interface_energy_J_per_m2": 0.43, "k_mesh": [6, 2, 1], "largest_force_eV_per_angstrom": 0.1, "relaxation_settled": true, "thickest_mixed_layer_angstrom": 2.2, "contact_atoms": 68, "contact_atoms_over_3.6_angstrom_from_the_semiconductors": 40, "structure_from_the_learned_potential": {"lattice_angstrom": [[0.0, 5.671, 0.0], [-16.039, 0.0, 0.0], [2.728, -0.589, 39.297]], "species": ["Pt", "Pt", "Pt", "Pt", "Pt", "Pt", "Er", "Er", "Er", "Pt", "Pt", "Pt", "Pt", "Pt", "Pt", "As", "Er", "Er", "Ga", "As", "Ga", "Er", "As", "As", "Er", "As", "As", "As", "Ga", "As", "Ga", "Ga", "Ga", "Ga", "Ga", "Ga", "Ga", "As", "As", "As", "As", "Ga", "As", "Ga", "As", "Ga", "As", "Ga", "As", "Ga", "As", "Ga", "As", "Ga", "As", "Ga", "As", "Ga", "As", "Ga", "As", "Ga", "As", "Ga", "As", "Ga", "As", "Ga", "As", "Ga", "As", "Ga", "As", "Ga", "As", "Ga", "As", "Ga", "As", "Ga", "As", "Ga", "As", "Ga", "As", "Ga", "As", "Ga", "As", "Ga", "As", "Ga", "As", "Ga", "As", "Ga", "As", "As", "As", "As", "As", "Ga", "Ga", "Ga", "Ga", "Ga", "Ga", "Ga", "Ga", "As", "As", "As", "As", "Er", "Ga", "As", "As", "As", "Er", "Er", "Er", "Pt", "Pt", "Pt", "Pt", "Pt", "Pt", "Er", "Er", "Er", "Pt", "Pt", "Pt", "Pt", "Pt", "Pt", "Er", "Er", "Er", "Pt", "Pt", "Pt", "Pt", "Pt", "Pt", "Er", "Er", "Er", "Pt", "Pt", "Pt", "Pt", "Pt", "Pt", "Er", "Er", "Er", "Pt", "Pt", "Pt", "Pt", "Pt", "Pt", "Er", "Er", "Er"], "cartesian_positions_angstrom": [[-10.296, 2.509, -16.299], [-4.817, 2.37, -16.334], [-15.541, 2.353, -16.169], [-2.145, 2.189, -16.178], [-7.64, 2.064, -15.939], [-12.927, 2.099, -15.697], [-1.083, 5.029, -15.227], [-11.87, 4.858, -15.043], [-6.317, 4.547, -14.582], [-9.659, 0.872, -14.31], [-3.453, 3.645, -14.328], [-9.144, 3.661, -14.214], [-14.687, 0.709, -14.15], [-3.524, 0.898, -14.235], [-14.496, 3.609, -13.991], [-5.949, 1.665, -14.056], [-0.953, 2.151, -13.046], [-12.176, 1.855, -12.73], [-10.214, 4.964, -12.452], [-16.082, 4.946, -12.407], [-2.782, 5.079, -12.428], [-8.048, 1.654, -12.198], [-12.614, 4.616, -12.137], [-7.658, 4.409, -12.002], [-4.342, 2.587, -11.828], [-14.01, 1.682, -10.188], [-2.002, 1.612, -10.169], [-10.106, 1.414, -10.118], [-3.842, 5.504, -10.119], [-6.018, 1.262, -9.983], [-15.936, 5.859, -10.055], [-12.219, 5.728, -9.869], [-8.108, 5.55, -9.791], [-5.952, 2.769, -8.042], [-14.063, 2.84, -8.049], [-10.067, 2.773, -8.046], [-1.957, 2.848, -8.036], [-16.032, 4.326, -8.089], [-3.971, 4.231, -8.036], [-12.047, 4.221, -7.988], [-8.02, 4.111, -7.917], [-12.029, 0.0, -6.015], [-14.034, 1.418, -6.015], [-8.019, 0.0, -6.015], [-10.024, 1.418, -6.015], [-4.01, 0.0, -6.015], [-6.015, 1.418, -6.015], [0.0, 0.0, -6.015], [-2.005, 1.418, -6.015], [-10.024, 2.835, -4.01], [-12.029, 4.253, -4.01], [-6.015, 2.835, -4.01], [-8.019, 4.253, -4.01], [-2.005, 2.835, -4.01], [-4.01, 4.253, -4.01], [-14.034, 2.835, -4.01], [0.0, 4.253, -4.01], [-8.019, 0.0, -2.005], [-10.024, 1.418, -2.005], [-4.01, 0.0, -2.005], [-6.015, 1.418, -2.005], [0.0, 0.0, -2.005], [-2.005, 1.418, -2.005], [-12.029, 0.0, -2.005], [-14.034, 1.418, -2.005], [-6.015, 2.835, 0.0], [-8.019, 4.253, 0.0], [-2.005, 2.835, 0.0], [-4.01, 4.253, 0.0], [-14.034, 2.835, 0.0], [0.0, 4.253, 0.0], [-10.024, 2.835, 0.0], [-12.029, 4.253, 0.0], [-4.01, 0.0, 2.005], [-6.015, 1.418, 2.005], [0.0, 0.0, 2.005], [-2.005, 1.418, 2.005], [-12.029, 0.0, 2.005], [-14.034, 1.418, 2.005], [-8.019, 0.0, 2.005], [-10.024, 1.418, 2.005], [-2.005, 2.835, 4.01], [-4.01, 4.253, 4.01], [-14.034, 2.835, 4.01], [0.0, 4.253, 4.01], [-10.024, 2.835, 4.01], [-12.029, 4.253, 4.01], [-6.015, 2.835, 4.01], [-8.019, 4.253, 4.01], [0.0, 0.0, 6.015], [-2.005, 1.418, 6.015], [-12.029, 0.0, 6.015], [-14.034, 1.418, 6.015], [-8.019, 0.0, 6.015], [-10.024, 1.418, 6.015], [-4.01, 0.0, 6.015], [-6.015, 1.418, 6.015], [-3.977, 4.249, 7.97], [-16.036, 4.248, 8.023], [-12.043, 4.192, 8.008], [-8.044, 4.259, 8.069], [-5.984, 2.884, 7.977], [-1.989, 2.801, 8.05], [-14.082, 2.787, 8.064], [-10.029, 2.748, 8.057], [-12.347, 5.745, 9.844], [-3.972, 5.656, 9.937], [-16.035, 5.706, 9.989], [-7.794, 5.859, 9.959], [-5.864, 1.598, 10.024], [-2.017, 1.468, 10.107], [-14.129, 1.623, 10.216], [-10.081, 1.433, 10.216], [-10.016, 4.235, 11.21], [-4.116, 4.522, 12.077], [-12.687, 4.496, 12.104], [-7.359, 4.565, 12.163], [-0.159, 4.609, 12.279], [-12.059, 1.666, 12.626], [-1.231, 1.775, 12.86], [-6.203, 1.763, 12.862], [-14.362, 5.825, 13.682], [-8.923, 3.124, 13.691], [-8.863, 5.911, 13.731], [-14.658, 3.088, 13.721], [-3.834, 3.1, 14.0], [-3.809, 5.939, 14.098], [-11.454, 4.522, 14.655], [-6.324, 4.584, 14.865], [-1.224, 4.59, 14.882], [-12.959, 1.762, 15.421], [-2.24, 1.778, 15.714], [-7.564, 1.729, 15.639], [-10.269, 1.68, 15.483], [-15.622, 1.478, 15.694], [-4.902, 1.728, 16.075], [-8.98, 4.518, 16.703], [-3.784, 4.501, 16.888], [-14.325, 4.429, 16.442], [-6.498, 5.954, 17.689], [-1.034, 5.911, 17.623], [-11.662, 5.942, 17.362], [-6.496, 3.125, 17.692], [-0.808, 3.081, 17.59], [-11.588, 3.09, 17.418], [-9.068, 1.677, 18.462], [-3.549, 1.67, 18.625], [-14.24, 1.604, 18.29], [-5.103, 4.55, 19.538], [-15.765, 4.599, 19.576], [-10.446, 4.627, 19.407], [-7.783, 4.522, 19.598], [-2.398, 4.38, 19.422], [-13.12, 4.482, 19.164], [-6.348, 1.761, 20.452], [-0.753, 1.763, 20.39], [-11.677, 1.78, 20.375], [-3.788, 3.168, 21.437], [-14.228, 3.167, 21.267], [-9.29, 3.135, 21.384], [-3.622, 6.026, 21.238], [-14.12, 5.99, 21.195], [-9.114, 5.997, 21.409], [-6.248, 4.58, 22.352], [-1.164, 4.604, 22.197], [-11.696, 4.618, 22.198]]}, "structure_relaxed_in_r2scan": {"lattice_angstrom": [[0.0, 5.671, 0.0], [-16.039, 0.0, 0.0], [2.744, -0.552, 39.071]], "species": ["Pt", "Pt", "Pt", "Pt", "Pt", "Pt", "Er", "Er", "Er", "Pt", "Pt", "Pt", "Pt", "Pt", "Pt", "As", "Er", "Er", "Ga", "As", "Ga", "Er", "As", "As", "Er", "As", "As", "As", "Ga", "As", "Ga", "Ga", "Ga", "Ga", "Ga", "Ga", "Ga", "As", "As", "As", "As", "Ga", "As", "Ga", "As", "Ga", "As", "Ga", "As", "Ga", "As", "Ga", "As", "Ga", "As", "Ga", "As", "Ga", "As", "Ga", "As", "Ga", "As", "Ga", "As", "Ga", "As", "Ga", "As", "Ga", "As", "Ga", "As", "Ga", "As", "Ga", "As", "Ga", "As", "Ga", "As", "Ga", "As", "Ga", "As", "Ga", "As", "Ga", "As", "Ga", "As", "Ga", "As", "Ga", "As", "Ga", "As", "As", "As", "As", "As", "Ga", "Ga", "Ga", "Ga", "Ga", "Ga", "Ga", "Ga", "As", "As", "As", "As", "Er", "Ga", "As", "As", "As", "Er", "Er", "Er", "Pt", "Pt", "Pt", "Pt", "Pt", "Pt", "Er", "Er", "Er", "Pt", "Pt", "Pt", "Pt", "Pt", "Pt", "Er", "Er", "Er", "Pt", "Pt", "Pt", "Pt", "Pt", "Pt", "Er", "Er", "Er", "Pt", "Pt", "Pt", "Pt", "Pt", "Pt", "Er", "Er", "Er", "Pt", "Pt", "Pt", "Pt", "Pt", "Pt", "Er", "Er", "Er"], "cartesian_positions_angstrom": [[-10.262, 2.505, -16.35], [-4.81, 2.344, -16.285], [-15.533, 2.32, -16.007], [-2.134, 2.254, -16.105], [-7.637, 2.056, -15.851], [-12.931, 2.09, -15.635], [-1.144, 5.047, -15.16], [-11.861, 4.866, -15.054], [-6.327, 4.416, -14.501], [-9.716, 0.96, -14.262], [-3.502, 3.62, -14.265], [-9.155, 3.71, -14.287], [-14.633, 0.657, -14.045], [-3.484, 0.889, -14.227], [-14.438, 3.582, -13.901], [-5.971, 1.518, -14.054], [-0.96, 2.153, -13.118], [-12.202, 1.874, -12.746], [-10.221, 4.989, -12.539], [-16.138, 4.924, -12.41], [-2.92, 5.059, -12.399], [-8.063, 1.689, -12.214], [-12.621, 4.636, -12.152], [-7.729, 4.431, -11.994], [-4.286, 2.425, -11.86], [-14.007, 1.668, -10.175], [-1.981, 1.635, -10.148], [-10.104, 1.423, -10.121], [-3.826, 5.525, -10.076], [-6.034, 1.274, -9.987], [-15.954, 5.848, -10.073], [-12.22, 5.718, -9.876], [-8.116, 5.571, -9.788], [-5.957, 2.774, -8.049], [-14.064, 2.835, -8.047], [-10.072, 2.77, -8.049], [-1.941, 2.859, -8.028], [-16.021, 4.336, -8.078], [-3.97, 4.233, -8.009], [-12.046, 4.22, -7.984], [-8.027, 4.116, -7.92], [-12.029, 0.0, -6.015], [-14.034, 1.418, -6.015], [-8.019, 0.0, -6.015], [-10.024, 1.418, -6.015], [-4.01, 0.0, -6.015], [-6.015, 1.418, -6.015], [0.0, 0.0, -6.015], [-2.005, 1.418, -6.015], [-10.024, 2.835, -4.01], [-12.029, 4.253, -4.01], [-6.015, 2.835, -4.01], [-8.019, 4.253, -4.01], [-2.005, 2.835, -4.01], [-4.01, 4.253, -4.01], [-14.034, 2.835, -4.01], [0.0, 4.253, -4.01], [-8.019, 0.0, -2.005], [-10.024, 1.418, -2.005], [-4.01, 0.0, -2.005], [-6.015, 1.418, -2.005], [0.0, 0.0, -2.005], [-2.005, 1.418, -2.005], [-12.029, 0.0, -2.005], [-14.034, 1.418, -2.005], [-6.015, 2.835, 0.0], [-8.019, 4.253, 0.0], [-2.005, 2.835, 0.0], [-4.01, 4.253, 0.0], [-14.034, 2.835, 0.0], [0.0, 4.253, 0.0], [-10.024, 2.835, 0.0], [-12.029, 4.253, 0.0], [-4.01, 0.0, 2.005], [-6.015, 1.418, 2.005], [0.0, 0.0, 2.005], [-2.005, 1.418, 2.005], [-12.029, 0.0, 2.005], [-14.034, 1.418, 2.005], [-8.019, 0.0, 2.005], [-10.024, 1.418, 2.005], [-2.005, 2.835, 4.01], [-4.01, 4.253, 4.01], [-14.034, 2.835, 4.01], [0.0, 4.253, 4.01], [-10.024, 2.835, 4.01], [-12.029, 4.253, 4.01], [-6.015, 2.835, 4.01], [-8.019, 4.253, 4.01], [0.0, 0.0, 6.015], [-2.005, 1.418, 6.015], [-12.029, 0.0, 6.015], [-14.034, 1.418, 6.015], [-8.019, 0.0, 6.015], [-10.024, 1.418, 6.015], [-4.01, 0.0, 6.015], [-6.015, 1.418, 6.015], [-3.979, 4.262, 7.989], [-16.041, 4.258, 8.033], [-12.05, 4.197, 8.0], [-8.053, 4.253, 8.054], [-5.986, 2.89, 7.991], [-1.989, 2.802, 8.07], [-14.086, 2.786, 8.079], [-10.045, 2.755, 8.062], [-12.336, 5.731, 9.856], [-3.987, 5.663, 10.0], [-16.037, 5.699, 10.032], [-7.808, 5.859, 9.935], [-5.884, 1.609, 10.035], [-2.014, 1.471, 10.124], [-14.115, 1.61, 10.225], [-10.109, 1.433, 10.214], [-9.978, 4.257, 11.329], [-4.205, 4.496, 12.136], [-12.645, 4.514, 12.102], [-7.312, 4.571, 12.114], [-0.252, 4.623, 12.299], [-12.04, 1.702, 12.679], [-1.253, 1.788, 12.891], [-6.189, 1.745, 12.874], [-14.212, 5.802, 13.696], [-8.926, 3.141, 13.665], [-8.878, 5.913, 13.694], [-14.736, 3.107, 13.678], [-3.843, 3.087, 14.044], [-3.838, 5.955, 14.102], [-11.42, 4.577, 14.661], [-6.379, 4.576, 14.78], [-1.229, 4.583, 14.893], [-12.952, 1.88, 15.384], [-2.174, 1.746, 15.682], [-7.517, 1.726, 15.508], [-10.255, 1.697, 15.424], [-15.571, 1.423, 15.62], [-4.843, 1.741, 16.115], [-8.997, 4.478, 16.688], [-3.877, 4.511, 16.826], [-14.284, 4.421, 16.364], [-6.569, 5.912, 17.561], [-0.94, 5.87, 17.566], [-11.652, 5.968, 17.274], [-6.579, 3.07, 17.626], [-0.712, 3.06, 17.541], [-11.541, 3.118, 17.367], [-9.066, 1.654, 18.414], [-3.371, 1.663, 18.519], [-14.186, 1.601, 18.151], [-5.137, 4.543, 19.404], [-15.806, 4.587, 19.618], [-10.471, 4.678, 19.322], [-7.795, 4.512, 19.551], [-2.433, 4.386, 19.264], [-13.162, 4.524, 19.027], [-6.249, 1.754, 20.283], [-0.611, 1.769, 20.323], [-11.682, 1.804, 20.269], [-3.778, 3.161, 21.286], [-14.112, 3.188, 21.163], [-9.388, 3.164, 21.288], [-3.64, 6.029, 21.091], [-14.074, 6.003, 21.118], [-9.143, 6.038, 21.268], [-6.191, 4.613, 22.176], [-1.291, 4.603, 22.063], [-11.696, 4.652, 22.109]]}}, {"contact_face": "(110)", "contact_strains_percent": [5.5, 5.5], "area_angstrom2": 45.5, "formula": "As25Er14Ga25Pt20", "electron_barrier_eV": 0.64, "hole_barrier_eV": 0.59, "interface_energy_J_per_m2": 0.24, "rough_electron_barriers_at_the_semiconductors_upper_and_lower_faces_from_the_field_in_its_middle_eV": [0.85, 0.43], "k_mesh": [6, 4, 1], "largest_force_eV_per_angstrom": 0.043, "relaxation_settled": true, "thickest_mixed_layer_angstrom": 4.3, "contact_atoms": 34, "contact_atoms_over_3.6_angstrom_from_the_semiconductors": 14, "structure_from_the_learned_potential": {"lattice_angstrom": [[0.0, 5.671, 0.0], [-8.019, 0.0, 0.0], [-3.423, -2.41, 40.501]], "species": ["Er", "Pt", "Pt", "Er", "Ga", "Pt", "Pt", "Pt", "Er", "As", "Er", "Er", "Ga", "As", "As", "Ga", "Ga", "Ga", "As", "As", "Ga", "As", "Ga", "As", "Ga", "As", "Ga", "As", "Ga", "As", "Ga", "As", "Ga", "As", "Ga", "As", "Ga", "As", "Ga", "As", "Ga", "As", "Ga", "As", "Ga", "As", "Ga", "As", "As", "As", "Ga", "Ga", "Ga", "As", "As", "Er", "Ga", "Er", "As", "As", "Er", "Pt", "Ga", "Ga", "Pt", "Pt", "Pt", "Er", "Er", "Pt", "Pt", "Pt", "Er", "Pt", "Er", "Pt", "Pt", "Pt", "Er", "Pt", "Er", "Pt", "Pt", "Pt"], "cartesian_positions_angstrom": [[-0.955, 5.796, -16.119], [-5.856, 4.308, -15.952], [-5.985, 1.433, -15.941], [-3.084, 2.969, -15.686], [-7.654, 2.952, -14.591], [-3.859, 5.888, -14.469], [-1.414, 1.414, -13.641], [-1.549, 4.367, -13.573], [-6.743, 5.649, -13.412], [-4.245, 4.686, -12.28], [-3.801, 1.967, -12.15], [-0.13, 2.851, -11.524], [-7.954, 5.534, -10.331], [-5.968, 1.51, -10.132], [-1.992, 1.393, -9.962], [-4.019, 5.568, -9.958], [-6.058, 2.824, -8.021], [-1.962, 2.839, -7.99], [-8.006, 4.3, -8.098], [-4.015, 4.192, -7.988], [-4.01, 0.0, -6.015], [-6.015, 1.418, -6.015], [0.0, 0.0, -6.015], [-2.005, 1.418, -6.015], [-2.005, 2.835, -4.01], [-4.01, 4.253, -4.01], [-6.015, 2.835, -4.01], [0.0, 4.253, -4.01], [0.0, 0.0, -2.005], [-2.005, 1.418, -2.005], [-4.01, 0.0, -2.005], [-6.015, 1.418, -2.005], [-6.015, 2.835, 0.0], [0.0, 4.253, 0.0], [-2.005, 2.835, 0.0], [-4.01, 4.253, 0.0], [-4.01, 0.0, 2.005], [-6.015, 1.418, 2.005], [0.0, 0.0, 2.005], [-2.005, 1.418, 2.005], [-2.005, 2.835, 4.01], [-4.01, 4.253, 4.01], [-6.015, 2.835, 4.01], [0.0, 4.253, 4.01], [0.0, 0.0, 6.015], [-2.005, 1.418, 6.015], [-4.01, 0.0, 6.015], [-6.015, 1.418, 6.015], [-3.982, 4.298, 8.049], [-0.027, 4.252, 8.014], [-5.984, 2.905, 7.944], [-2.046, 2.793, 8.063], [-7.851, 5.736, 9.95], [-2.007, 1.378, 10.14], [-6.049, 1.758, 10.061], [-4.362, 5.333, 10.668], [-2.861, 2.936, 11.906], [-7.796, 2.033, 12.338], [-7.251, 4.853, 12.358], [-3.999, 0.92, 13.298], [-4.793, 3.741, 14.142], [-1.906, 2.053, 14.169], [-1.145, 4.419, 14.17], [-5.962, 0.905, 14.916], [-7.481, 2.867, 15.39], [-2.945, 5.615, 15.499], [-5.43, 4.894, 16.764], [-0.298, 0.321, 16.764], [-2.334, 3.14, 16.912], [-5.186, 2.146, 17.043], [-3.274, 0.441, 18.091], [-7.421, 3.487, 18.059], [-4.385, 3.561, 19.538], [-1.462, 4.592, 19.492], [-6.229, 0.716, 19.386], [-1.156, 1.73, 19.376], [-7.353, 3.317, 20.718], [-3.306, 0.596, 20.737], [-0.32, 0.342, 21.962], [-5.267, 2.061, 21.986], [-2.115, 3.154, 21.986], [-5.465, 4.962, 21.96], [-3.462, 0.515, 23.418], [-7.261, 3.413, 23.381]]}, "structure_relaxed_in_r2scan": {"lattice_angstrom": [[0.0, 5.671, 0.0], [-8.019, 0.0, 0.0], [-3.455, -2.33, 40.24]], "species": ["Er", "Pt", "Pt", "Er", "Ga", "Pt", "Pt", "Pt", "Er", "As", "Er", "Er", "Ga", "As", "As", "Ga", "Ga", "Ga", "As", "As", "Ga", "As", "Ga", "As", "Ga", "As", "Ga", "As", "Ga", "As", "Ga", "As", "Ga", "As", "Ga", "As", "Ga", "As", "Ga", "As", "Ga", "As", "Ga", "As", "Ga", "As", "Ga", "As", "As", "As", "Ga", "Ga", "Ga", "As", "As", "Er", "Ga", "Er", "As", "As", "Er", "Pt", "Ga", "Ga", "Pt", "Pt", "Pt", "Er", "Er", "Pt", "Pt", "Pt", "Er", "Pt", "Er", "Pt", "Pt", "Pt", "Er", "Pt", "Er", "Pt", "Pt", "Pt"], "cartesian_positions_angstrom": [[-0.952, 5.799, -16.064], [-5.784, 4.171, -15.925], [-6.027, 1.328, -15.934], [-3.036, 2.942, -15.675], [-7.598, 2.877, -14.464], [-3.92, 5.831, -14.372], [-1.479, 1.394, -13.625], [-1.525, 4.376, -13.58], [-6.733, 5.581, -13.443], [-4.239, 4.658, -12.196], [-3.816, 1.96, -12.156], [-0.132, 2.84, -11.58], [-7.934, 5.513, -10.324], [-5.987, 1.512, -10.128], [-1.976, 1.416, -9.988], [-4.013, 5.609, -9.935], [-6.068, 2.831, -8.033], [-1.96, 2.843, -8.001], [-8.012, 4.313, -8.074], [-4.017, 4.202, -7.987], [-4.01, 0.0, -6.015], [-6.015, 1.418, -6.015], [0.0, 0.0, -6.015], [-2.005, 1.418, -6.015], [-2.005, 2.835, -4.01], [-4.01, 4.253, -4.01], [-6.015, 2.835, -4.01], [0.0, 4.253, -4.01], [0.0, 0.0, -2.005], [-2.005, 1.418, -2.005], [-4.01, 0.0, -2.005], [-6.015, 1.418, -2.005], [-6.015, 2.835, 0.0], [0.0, 4.253, 0.0], [-2.005, 2.835, 0.0], [-4.01, 4.253, 0.0], [-4.01, 0.0, 2.005], [-6.015, 1.418, 2.005], [0.0, 0.0, 2.005], [-2.005, 1.418, 2.005], [-2.005, 2.835, 4.01], [-4.01, 4.253, 4.01], [-6.015, 2.835, 4.01], [0.0, 4.253, 4.01], [0.0, 0.0, 6.015], [-2.005, 1.418, 6.015], [-4.01, 0.0, 6.015], [-6.015, 1.418, 6.015], [-3.984, 4.293, 8.064], [-0.026, 4.232, 8.005], [-5.984, 2.884, 7.978], [-2.041, 2.796, 8.065], [-7.876, 5.693, 9.947], [-1.974, 1.417, 10.162], [-6.089, 1.685, 10.073], [-4.247, 5.423, 10.647], [-2.849, 2.976, 11.929], [-7.753, 1.928, 12.391], [-7.327, 4.752, 12.33], [-4.012, 0.974, 13.256], [-4.812, 3.773, 14.112], [-1.876, 1.992, 14.188], [-1.149, 4.37, 14.137], [-5.826, 0.953, 14.994], [-7.433, 2.827, 15.294], [-2.953, 5.526, 15.439], [-5.495, 4.903, 16.75], [-0.341, 0.345, 16.744], [-2.346, 3.152, 16.896], [-5.143, 2.23, 17.068], [-3.282, 0.428, 18.003], [-7.466, 3.495, 17.948], [-4.378, 3.656, 19.508], [-1.522, 4.556, 19.426], [-6.207, 0.834, 19.326], [-1.158, 1.701, 19.274], [-7.384, 3.32, 20.594], [-3.323, 0.631, 20.644], [-0.382, 0.243, 21.807], [-5.262, 2.126, 21.867], [-2.085, 3.044, 21.869], [-5.516, 5.035, 21.822], [-3.51, 0.556, 23.312], [-7.242, 3.474, 23.254]]}}, {"contact_face": "(100)", "contact_strains_percent": [5.5, -0.5], "area_angstrom2": 90.9, "formula": "As50Er21Ga50Pt37", "electron_barrier_eV": 0.61, "hole_barrier_eV": 0.61, "interface_energy_J_per_m2": 0.63, "rough_electron_barriers_at_the_semiconductors_upper_and_lower_faces_from_the_field_in_its_middle_eV": [0.7, 0.52], "k_mesh": [4, 2, 1], "largest_force_eV_per_angstrom": 0.069, "relaxation_settled": true, "thickest_mixed_layer_angstrom": 0.2, "contact_atoms": 58, "contact_atoms_over_3.6_angstrom_from_the_semiconductors": 34, "structure_from_the_learned_potential": {"lattice_angstrom": [[-8.019, 0.0, 0.0], [-4.01, -11.341, 0.0], [-1.688, -0.282, 37.355]], "species": ["Pt", "Pt", "Pt", "Pt", "Pt", "Pt", "Er", "Er", "Er", "Pt", "Pt", "Pt", "Pt", "Pt", "Pt", "Er", "Er", "As", "Er", "Pt", "Ga", "As", "Ga", "Ga", "As", "As", "As", "As", "Ga", "Ga", "Ga", "Ga", "Ga", "Ga", "Ga", "Ga", "As", "As", "As", "As", "Ga", "As", "Ga", "As", "Ga", "As", "Ga", "As", "Ga", "As", "Ga", "As", "Ga", "As", "Ga", "As", "Ga", "As", "Ga", "As", "Ga", "As", "Ga", "As", "Ga", "As", "Ga", "As", "Ga", "As", "Ga", "As", "Ga", "As", "Ga", "As", "Ga", "As", "Ga", "As", "Ga", "As", "Ga", "As", "Ga", "As", "Ga", "As", "Ga", "As", "Ga", "As", "Ga", "As", "Ga", "As", "As", "As", "As", "As", "Ga", "Ga", "Ga", "Ga", "Ga", "Ga", "As", "Ga", "Ga", "As", "As", "As", "Ga", "As", "As", "Ga", "As", "Ga", "Er", "As", "Er", "Er", "Pt", "Pt", "Pt", "Pt", "Pt", "Pt", "Er", "Er", "Er", "Pt", "Pt", "Pt", "Pt", "Pt", "Pt", "Er", "Er", "Er", "Pt", "Pt", "Pt", "Pt", "Pt", "Pt", "Er", "Er", "Er", "Pt", "Pt", "Pt", "Pt", "Pt", "Pt", "Er", "Er", "Er"], "cartesian_positions_angstrom": [[-5.636, -10.889, -15.87], [-9.629, -7.032, -15.797], [-5.787, -3.447, -15.795], [-3.747, -5.27, -15.789], [-7.708, -9.091, -15.581], [-7.75, -1.541, -15.582], [-2.695, -2.505, -14.947], [-6.601, -6.418, -14.861], [-10.415, -9.953, -14.788], [-3.687, -7.204, -14.027], [-3.571, 0.169, -13.946], [-5.563, -9.093, -13.85], [-9.951, -5.1, -13.848], [-7.61, -3.59, -13.677], [-5.716, -1.58, -13.724], [-0.715, -0.398, -12.982], [-4.73, -4.363, -12.752], [-7.947, -5.921, -12.449], [-8.039, -8.85, -12.321], [-11.199, -9.301, -12.207], [-1.677, -3.274, -12.114], [-3.726, -1.515, -12.141], [-4.963, -7.473, -11.916], [-6.964, -2.271, -11.57], [-5.88, -9.885, -10.254], [-9.936, -9.943, -10.16], [-6.09, -4.055, -9.971], [-2.159, -4.315, -9.96], [-3.857, -0.067, -10.065], [-7.815, -0.231, -10.104], [-4.194, -5.831, -10.058], [-8.056, -5.539, -9.995], [-5.996, -8.614, -8.08], [-10.008, -8.52, -8.073], [-2.036, -2.835, -7.996], [-6.01, -2.766, -7.93], [-7.983, -7.122, -8.099], [-3.998, -1.386, -8.014], [-4.039, -7.131, -8.018], [-8.043, -1.415, -7.985], [-8.019, -5.671, -6.015], [-10.024, -9.924, -6.015], [-4.01, -5.671, -6.015], [-6.015, -9.924, -6.015], [-4.01, 0.0, -6.015], [-6.015, -4.253, -6.015], [0.0, 0.0, -6.015], [-2.005, -4.253, -6.015], [-6.015, -2.835, -4.01], [-8.019, -7.088, -4.01], [-2.005, -2.835, -4.01], [-4.01, -7.088, -4.01], [-6.015, -8.506, -4.01], [-4.01, -1.418, -4.01], [-10.024, -8.506, -4.01], [-8.019, -1.418, -4.01], [-4.01, 0.0, -2.005], [-6.015, -4.253, -2.005], [0.0, 0.0, -2.005], [-2.005, -4.253, -2.005], [-4.01, -5.671, -2.005], [-6.015, -9.924, -2.005], [-8.019, -5.671, -2.005], [-10.024, -9.924, -2.005], [-6.015, -8.506, 0.0], [-4.01, -1.418, 0.0], [-10.024, -8.506, 0.0], [-8.019, -1.418, 0.0], [-2.005, -2.835, 0.0], [-4.01, -7.088, 0.0], [-6.015, -2.835, 0.0], [-8.019, -7.088, 0.0], [-4.01, -5.671, 2.005], [-6.015, -9.924, 2.005], [-8.019, -5.671, 2.005], [-10.024, -9.924, 2.005], [0.0, 0.0, 2.005], [-2.005, -4.253, 2.005], [-4.01, 0.0, 2.005], [-6.015, -4.253, 2.005], [-2.005, -2.835, 4.01], [-4.01, -7.088, 4.01], [-6.015, -2.835, 4.01], [-8.019, -7.088, 4.01], [-10.024, -8.506, 4.01], [-8.019, -1.418, 4.01], [-6.015, -8.506, 4.01], [-4.01, -1.418, 4.01], [0.0, 0.0, 6.015], [-2.005, -4.253, 6.015], [-4.01, 0.0, 6.015], [-6.015, -4.253, 6.015], [-8.019, -5.671, 6.015], [-10.024, -9.924, 6.015], [-4.01, -5.671, 6.015], [-6.015, -9.924, 6.015], [-3.989, -7.142, 8.004], [-8.019, -7.137, 8.008], [-4.031, -1.393, 8.021], [-8.047, -1.368, 8.051], [-2.015, -2.786, 7.984], [-6.037, -2.768, 7.982], [-10.024, -8.557, 8.042], [-6.036, -8.566, 8.052], [-3.872, -5.611, 9.882], [-7.951, -5.607, 9.885], [-5.91, -4.263, 9.894], [-3.972, -0.045, 10.066], [-0.213, -0.048, 10.158], [-1.834, -4.09, 10.025], [-6.114, -9.799, 10.155], [-10.107, -9.951, 10.2], [-8.245, -2.464, 11.836], [-4.255, -6.853, 11.964], [-3.847, -1.75, 12.069], [-10.042, -8.179, 12.097], [-8.217, -6.516, 12.13], [-5.694, -3.586, 12.219], [-6.144, -0.134, 12.706], [-1.068, 0.119, 12.802], [-2.384, -4.567, 12.846], [-6.387, -8.598, 12.916], [-5.072, -5.38, 13.918], [-3.398, -0.076, 13.974], [-7.362, -3.736, 14.063], [-1.379, -1.95, 14.096], [-9.162, -9.259, 14.189], [-3.327, -7.679, 14.291], [-4.472, -2.699, 14.948], [-8.366, -6.54, 14.997], [-4.227, -10.248, 15.29], [-5.587, -7.434, 15.818], [-9.469, -3.888, 15.873], [-5.42, -0.005, 15.84], [-7.211, -9.656, 16.026], [-7.464, -1.951, 16.127], [-3.461, -5.75, 16.14], [-6.326, -4.699, 16.85], [-2.324, -0.979, 16.894], [-10.266, -8.404, 17.039], [-9.373, -5.658, 17.885], [-5.25, -1.825, 17.774], [-5.248, -9.305, 17.908], [-7.417, -7.608, 17.796], [-3.326, -3.763, 17.887], [-7.231, 0.079, 17.886], [-8.367, -2.845, 18.775], [-8.31, -10.39, 18.78], [-4.354, -6.519, 18.829], [-9.213, -7.538, 19.825], [-5.394, -3.615, 19.73], [-1.197, -0.005, 19.761], [-7.277, -5.606, 19.603], [-3.268, -1.832, 19.716], [-11.271, -9.365, 19.788], [-2.277, -4.676, 20.708], [-6.398, -0.903, 20.612], [-6.266, -8.501, 20.614]]}, "structure_relaxed_in_r2scan": {"lattice_angstrom": [[-8.019, 0.0, 0.0], [-4.01, -11.341, 0.0], [-1.667, -0.234, 37.173]], "species": ["Pt", "Pt", "Pt", "Pt", "Pt", "Pt", "Er", "Er", "Er", "Pt", "Pt", "Pt", "Pt", "Pt", "Pt", "Er", "Er", "As", "Er", "Pt", "Ga", "As", "Ga", "Ga", "As", "As", "As", "As", "Ga", "Ga", "Ga", "Ga", "Ga", "Ga", "Ga", "Ga", "As", "As", "As", "As", "Ga", "As", "Ga", "As", "Ga", "As", "Ga", "As", "Ga", "As", "Ga", "As", "Ga", "As", "Ga", "As", "Ga", "As", "Ga", "As", "Ga", "As", "Ga", "As", "Ga", "As", "Ga", "As", "Ga", "As", "Ga", "As", "Ga", "As", "Ga", "As", "Ga", "As", "Ga", "As", "Ga", "As", "Ga", "As", "Ga", "As", "Ga", "As", "Ga", "As", "Ga", "As", "Ga", "As", "Ga", "As", "As", "As", "As", "As", "Ga", "Ga", "Ga", "Ga", "Ga", "Ga", "As", "Ga", "Ga", "As", "As", "As", "Ga", "As", "As", "Ga", "As", "Ga", "Er", "As", "Er", "Er", "Pt", "Pt", "Pt", "Pt", "Pt", "Pt", "Er", "Er", "Er", "Pt", "Pt", "Pt", "Pt", "Pt", "Pt", "Er", "Er", "Er", "Pt", "Pt", "Pt", "Pt", "Pt", "Pt", "Er", "Er", "Er", "Pt", "Pt", "Pt", "Pt", "Pt", "Pt", "Er", "Er", "Er"], "cartesian_positions_angstrom": [[-5.661, -10.866, -15.834], [-9.675, -7.02, -15.741], [-5.856, -3.46, -15.731], [-3.828, -5.294, -15.704], [-7.764, -9.105, -15.472], [-7.819, -1.566, -15.525], [-2.647, -2.531, -14.945], [-6.622, -6.474, -14.834], [-10.441, -9.962, -14.738], [-3.719, -7.249, -13.997], [-3.588, 0.124, -13.9], [-5.571, -9.126, -13.807], [-9.978, -5.105, -13.843], [-7.697, -3.583, -13.635], [-5.726, -1.565, -13.698], [-0.721, -0.431, -13.015], [-4.788, -4.367, -12.87], [-7.829, -5.94, -12.415], [-8.018, -8.858, -12.372], [-11.227, -9.343, -12.185], [-1.752, -3.318, -12.103], [-3.711, -1.553, -12.108], [-5.048, -7.478, -11.904], [-6.976, -2.26, -11.57], [-5.947, -9.858, -10.238], [-9.901, -9.914, -10.17], [-6.05, -4.039, -9.98], [-2.139, -4.343, -9.939], [-3.887, -0.084, -10.07], [-7.844, -0.161, -10.159], [-4.187, -5.833, -10.075], [-8.018, -5.52, -9.967], [-6.007, -8.602, -8.077], [-10.005, -8.516, -8.076], [-2.019, -2.833, -8.007], [-6.006, -2.752, -7.933], [-7.978, -7.106, -8.076], [-3.988, -1.386, -8.0], [-4.039, -7.136, -8.009], [-8.04, -1.383, -8.012], [-8.019, -5.671, -6.015], [-10.024, -9.924, -6.015], [-4.01, -5.671, -6.015], [-6.015, -9.924, -6.015], [-4.01, 0.0, -6.015], [-6.015, -4.253, -6.015], [0.0, 0.0, -6.015], [-2.005, -4.253, -6.015], [-6.015, -2.835, -4.01], [-8.019, -7.088, -4.01], [-2.005, -2.835, -4.01], [-4.01, -7.088, -4.01], [-6.015, -8.506, -4.01], [-4.01, -1.418, -4.01], [-10.024, -8.506, -4.01], [-8.019, -1.418, -4.01], [-4.01, 0.0, -2.005], [-6.015, -4.253, -2.005], [0.0, 0.0, -2.005], [-2.005, -4.253, -2.005], [-4.01, -5.671, -2.005], [-6.015, -9.924, -2.005], [-8.019, -5.671, -2.005], [-10.024, -9.924, -2.005], [-6.015, -8.506, 0.0], [-4.01, -1.418, 0.0], [-10.024, -8.506, 0.0], [-8.019, -1.418, 0.0], [-2.005, -2.835, 0.0], [-4.01, -7.088, 0.0], [-6.015, -2.835, 0.0], [-8.019, -7.088, 0.0], [-4.01, -5.671, 2.005], [-6.015, -9.924, 2.005], [-8.019, -5.671, 2.005], [-10.024, -9.924, 2.005], [0.0, 0.0, 2.005], [-2.005, -4.253, 2.005], [-4.01, 0.0, 2.005], [-6.015, -4.253, 2.005], [-2.005, -2.835, 4.01], [-4.01, -7.088, 4.01], [-6.015, -2.835, 4.01], [-8.019, -7.088, 4.01], [-10.024, -8.506, 4.01], [-8.019, -1.418, 4.01], [-6.015, -8.506, 4.01], [-4.01, -1.418, 4.01], [0.0, 0.0, 6.015], [-2.005, -4.253, 6.015], [-4.01, 0.0, 6.015], [-6.015, -4.253, 6.015], [-8.019, -5.671, 6.015], [-10.024, -9.924, 6.015], [-4.01, -5.671, 6.015], [-6.015, -9.924, 6.015], [-3.997, -7.151, 7.995], [-8.011, -7.138, 8.012], [-4.016, -1.38, 8.038], [-8.021, -1.346, 8.031], [-1.988, -2.768, 7.98], [-6.029, -2.766, 7.994], [-10.016, -8.555, 8.054], [-6.033, -8.586, 8.086], [-3.879, -5.603, 9.871], [-7.957, -5.63, 9.92], [-5.922, -4.265, 9.91], [-3.927, -0.039, 10.116], [-0.141, -0.09, 10.205], [-1.848, -4.106, 10.025], [-6.049, -9.812, 10.204], [-10.077, -9.95, 10.215], [-8.213, -2.338, 11.76], [-4.221, -6.83, 11.976], [-3.803, -1.762, 12.074], [-10.108, -8.194, 12.093], [-8.213, -6.591, 12.174], [-5.711, -3.512, 12.23], [-6.082, -0.123, 12.787], [-0.956, 0.2, 12.889], [-2.337, -4.559, 12.835], [-6.276, -8.594, 13.005], [-5.088, -5.34, 13.864], [-3.374, -0.113, 14.025], [-7.344, -3.789, 14.112], [-1.404, -1.997, 13.981], [-9.085, -9.218, 14.138], [-3.335, -7.848, 14.371], [-4.396, -2.72, 14.92], [-8.288, -6.483, 15.024], [-4.284, -10.276, 15.382], [-5.645, -7.437, 15.749], [-9.561, -3.916, 15.794], [-5.484, 0.033, 15.743], [-7.215, -9.701, 16.04], [-7.614, -1.97, 16.111], [-3.513, -5.832, 16.097], [-6.294, -4.664, 16.806], [-2.382, -0.993, 16.868], [-10.249, -8.392, 16.976], [-9.387, -5.636, 17.806], [-5.271, -1.827, 17.61], [-5.242, -9.229, 17.892], [-7.464, -7.621, 17.729], [-3.354, -3.793, 17.822], [-7.202, 0.077, 17.854], [-8.396, -2.837, 18.679], [-8.376, -10.378, 18.729], [-4.331, -6.496, 18.779], [-9.221, -7.511, 19.757], [-5.421, -3.562, 19.654], [-1.196, 0.004, 19.659], [-7.27, -5.573, 19.475], [-3.308, -1.795, 19.591], [-11.278, -9.357, 19.731], [-2.237, -4.688, 20.6], [-6.454, -0.911, 20.55], [-6.274, -8.494, 20.501]]}}], "notes_on_the_results": {"notes": ["in cell 1 the two interfaces together are rich in the semiconductor's anions, as the search could choose among a face's endings and add atoms; a real contact with fewer to draw on could have another barrier", "in 2 of its 3 cells the two crystals have mixed, so the interface isn't abrupt: the barrier there is that of the mixed layer found, and not of the contact's own crystal and face, and the interface energy includes the heat of that reaction, as far as this thin cell and short search let it go", "the search could add or remove atoms at the chemical potentials given, as if from a reservoir, and the interface energy includes what that gained; had the two crystals been their only source, with pure elements left over, the same cells would give 1.32 J/m², or less if those elements reacted in turn", "the calculated gap is 0.2 to 0.4 eV narrower than the measured one"]}, "run_times": ["structure search with the learned potential PET-MAD, 3 runs (84 to 166 atoms): 409 to 727 s each on 16 vCPUs (AMD EPYC).", "r²SCAN relaxation in our DFT code, 3 runs (84 to 166 atoms): 122 to 432 s each on 16 vCPUs (AMD EPYC, Intel Xeon).", "r²SCAN single point in our DFT code (166 atoms): 1,199 s on 60 vCPUs (Intel Xeon).", "r²SCAN single point in our DFT code (84 atoms): 126 s on 16 vCPUs (AMD EPYC).", "r²SCAN single point in our DFT code (158 atoms): 129 s on 60 vCPUs (Intel Xeon)."]}